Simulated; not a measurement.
{"material": "Hf0.5Zr0.5O2 with Ca on 3.12% of the cation sites and compensating vacancies on 1.56% of the O sites, as a (001) film at +2% biaxial strain", "series": ["Hf0.5Zr0.5O2 with 1 X on cation sites and 1 anion vacancy, in a cell of 32 formula units, as a (001) film at +2% strain: the element X changes", "Hf0.5Zr0.5O2 with 1 Ca on cation sites and 1 anion vacancy, in a cell of 32 formula units, as a (001) film: the strain changes", "Fluorite oxides with 1 Ca on cation sites and 1 anion vacancy, in a cell of 32 formula units, as a (001) film at +2% strain: the host changes", "Hf0.5Zr0.5O2 with n Ca on cation sites and n anion vacancies, in a cell of 32 formula units, as a (001) film at +2% strain: the number n changes"], "method": "Plane-wave PAW DFT in our DFT code, with static nuclei, in a neutral periodic cell of 32 formula units, Zr16Hf15CaO63. Structures were searched with the learned potential PET-MAD, which also proposed the steps, and relaxed on r²SCAN+rVV10's forces at the k-point (¼, ¼, ¼). Values in r²SCAN, PBEsol and LDA are each relaxed again in that functional, on its own lattice, and HSE06's are single points on the r²SCAN+rVV10 structures. Energies, gaps and charges are taken on four k-points that include Γ, after a search for lower electronic states, which also tries spin in the main method, and in the others if the gap is narrow. A gap is between the last filled and the first empty level there, a defect's included. The smooth cutoff is centred at 570 eV, or 510 eV in HSE06. The film is a bulk cell with no surfaces, whose plane is held at this strain from the same composition's stress-free polar phase (positive is tensile). It can stretch and shear out of that plane. The polar phase's long axis is a, its polar and spacer layers alternate along b, and its polar axis is c. Space groups are those of the pure oxides. Each phase was tested for a plateau by relaxing its atoms further, towards 0.001 eV/Å, and then its cell if they moved, and any fall of over 0.5 meV per formula unit was kept. The cations are in one fixed quasi-random arrangement. Coordinations are Hoppe's effective ones, with their weighted bond lengths. PET-MAD tried each compensating vacancy or guest anion on each site in turn, separately in each stress-free phase. The search for the tetragonal phase leans against forms in which Hf and Zr lose their eighth bond, and of two searches for a sevenfold phase, one that keeps it whole is preferred to one that half collapses. Each rival phase is clamped to the same plane, in the lowest of the orientations that fit it best. The polar phase has the film's named orientation, and is listed again in its own lowest one, which is the fair match for its rivals. Lattices are in the first one's axes. The orientations that are tried follow the pure phase's shape and symmetry, so with dopants or vacancies an untried one can lie lower. The other methods keep the main one's orientations, which needn't be their lowest, as the functionals differ in how far they favour a denser one. A phase that wasn't found may last in an orientation that fits less well. Two cells' levels are lined up by the mean electrostatic potential at their O atoms. There is no vibrational, surface or interface energy.", "known_errors": ["The checks against measurements give mean differences, for r²SCAN+rVV10 unless another method is named. Our marks were set beforehand. A value's is in brackets, and changes between compositions or stresses have to be within 50% of their size, with 80% going the right way.", "The polar phase's lattice constants, against measured ones of HfO2 with Ce, Y or Zr and of ZrO2: 0.6% off on 16 values (mark 1%). This met our marks.", "The HSE06 gap, against a film of Hf0.5Zr0.5O2: 6% too high on 1 value (mark 10%). This met our marks.", "The tetragonal phase's energy over the monoclinic's at 0 K, against the heats of that change in hot HfO2 and ZrO2: 28% too high on 2 values (mark 30%); the change is 98% off. This missed our marks.", "Whether the dopants with which one lab found a high remanent polarisation (Y, La, Sr, Ba, Nd, Sm and Er) favour polar over monoclinic HfO2, at 6.25%, more than those with a low one (Al, Ga, In, Mg, Co and Ni): 42 of 42 pairs go the right way. This met our marks. The order within either group wasn't tested.", "Which way HfO2's phases move with more Y, Sr, Ba, Mg or Ce, against experiment: 5 of 6 go the right way. This met our marks. The wrong one is Mg's.", "Other dopants weren't checked, nor the effects of vacancies or strain.", "VASP's r²SCAN+rVV10 differs by 6% on 23 energies (of 36 meV per formula unit on average).", "In undoped crystals, on 33 energies (of 47 meV per formula unit on average), the differences from the RPA are 6% for r²SCAN+rVV10, 33% for r²SCAN, 13% for PBEsol, 35% for LDA and 50% for HSE06.", "A doped cell's stress-free phases are searched twice, the second time harder. So a lower form may remain.", "Another quasi-random arrangement of the dopants changed 84 energies between phases by 24% on average, and 28 meV per formula unit at most."], "energy_over_the_polar_phase_meV_per_formula_unit": {"monoclinic (P2₁/c)": {"r²SCAN+rVV10": -63.5, "r²SCAN": -79.7, "PBEsol": -79.6, "LDA": -68.9, "HSE06": -90.0, "methods_agree_on_the_sign": "yes"}, "antipolar orthorhombic (Pbca)": {"r²SCAN+rVV10": -27.0, "r²SCAN": -21.3, "PBEsol": -23.7, "LDA": -27.2, "HSE06": -17.1, "methods_agree_on_the_sign": "yes"}, "best-oriented polar": {"r²SCAN+rVV10": -15.2, "r²SCAN": -15.0, "PBEsol": -14.1, "LDA": -14.0, "HSE06": -14.1, "methods_agree_on_the_sign": "yes"}}, "lowest_of_these": {"r²SCAN+rVV10": "monoclinic", "r²SCAN": "monoclinic", "PBEsol": "monoclinic", "LDA": "monoclinic", "HSE06": "monoclinic"}, "changes": {"from": "Hf0.5Zr0.5O2 with Ca on 3.12% of the cation sites and compensating vacancies on 1.56% of the O sites, as a (001) film at 0% biaxial strain", "the monoclinic (P2₁/c) phase's energy over that of the polar phase in the film's named orientation, in meV per formula unit": {"r²SCAN+rVV10": -37.0, "r²SCAN": -39.4, "PBEsol": -37.0, "LDA": -37.5, "HSE06": -41.1, "methods_agree_on_the_sign": "yes"}, "the antipolar orthorhombic (Pbca) phase's energy over that of the polar phase in the film's named orientation, in meV per formula unit": {"r²SCAN+rVV10": -13.7, "r²SCAN": -11.2, "PBEsol": -13.0, "LDA": -15.0, "HSE06": -8.5, "methods_agree_on_the_sign": "yes"}, "the best-oriented polar phase's energy over that of the polar phase in the film's named orientation, in meV per formula unit": {"r²SCAN+rVV10": -15.2, "r²SCAN": -15.0, "PBEsol": -14.1, "LDA": -14.0, "HSE06": -14.1, "methods_agree_on_the_sign": "yes"}, "the polar phase's gap, in eV": {"r²SCAN+rVV10": -0.05, "r²SCAN": -0.04, "PBEsol": -0.04, "LDA": -0.06, "HSE06": -0.06, "methods_agree_on_the_sign": "yes"}, "the polar phase's last filled and first empty levels, in eV": {"HSE06": [-0.02, -0.08]}}, "phases": {"polar orthorhombic (Pca2₁)": {"search": "PET-MAD relaxed 17 starts, of which 17 kept this phase, and r²SCAN+rVV10 refined 1.", "r²SCAN+rVV10": {"a_b_c_A": [5.358, 5.146, 5.025], "angles_deg": [89.9, 90.1, 90.0], "volume_per_cation_site_A3": 34.63, "by_element": {"Ca": {"coordination": 6.0, "bond_A": 2.321, "bader_charge_e": 1.59}, "Hf": {"coordination": 6.5, "bond_A": 2.139, "bader_charge_e": 2.73}, "Zr": {"coordination": 6.5, "bond_A": 2.154, "bader_charge_e": 2.69}, "O": {"coordination": 3.3, "bond_A": 2.149, "bader_charge_e": -1.36}}, "mean_anion_shifts_from_fluorite_A": {"tetragonal_along_a": 0.367, "polar_along_c": 0.253, "antipolar_along_c": 0.257}, "mean_stress_in_the_plane_GPa": 8.1, "rms_shift_from_the_pure_phase_A": 0.1}, "r²SCAN": {"a_b_c_A": [5.374, 5.157, 5.042], "angles_deg": [89.9, 90.0, 90.0]}, "PBEsol": {"a_b_c_A": [5.35, 5.14, 5.015], "angles_deg": [89.8, 90.1, 90.0]}, "LDA": {"a_b_c_A": [5.303, 5.101, 4.969], "angles_deg": [89.8, 90.1, 90.0]}, "gap_eV": {"r²SCAN+rVV10": 3.91, "r²SCAN": 3.99, "PBEsol": 3.52, "LDA": 3.47, "HSE06": 5.05}, "lowest_sites_found": [{"what": "anion vacancy", "bonded_sites": ["Ca", "Hf", "Zr"], "nearest_dopant_A": 2.1}]}, "monoclinic (P2₁/c)": {"search": "PET-MAD relaxed 20 starts, of which 20 kept this phase, and r²SCAN+rVV10 refined 2.", "r²SCAN+rVV10": {"a_b_c_A": [5.358, 5.146, 5.146], "angles_deg": [90.1, 99.6, 90.0], "volume_per_cation_site_A3": 34.97, "by_element": {"Ca": {"coordination": 5.9, "bond_A": 2.269, "bader_charge_e": 1.57}, "Hf": {"coordination": 6.6, "bond_A": 2.122, "bader_charge_e": 2.72}, "Zr": {"coordination": 6.6, "bond_A": 2.137, "bader_charge_e": 2.68}, "O": {"coordination": 3.4, "bond_A": 2.134, "bader_charge_e": -1.35}}, "mean_stress_in_the_plane_GPa": -0.2}, "r²SCAN": {"a_b_c_A": [5.374, 5.157, 5.159], "angles_deg": [90.0, 99.7, 90.0]}, "PBEsol": {"a_b_c_A": [5.35, 5.14, 5.142], "angles_deg": [90.0, 99.9, 90.0]}, "LDA": {"a_b_c_A": [5.303, 5.101, 5.102], "angles_deg": [90.0, 100.0, 90.0]}, "gap_eV": {"r²SCAN+rVV10": 4.2, "r²SCAN": 4.27, "PBEsol": 3.75, "LDA": 3.7, "HSE06": 5.33}, "last_filled_and_first_empty_levels'_shifts_from_the_polar_phase_eV": {"HSE06": [0.06, 0.34]}, "lowest_sites_found": [{"what": "anion vacancy", "bonded_sites": ["Ca", "Hf", "Zr"], "nearest_dopant_A": 2.1}]}, "antipolar orthorhombic (Pbca)": {"search": "PET-MAD relaxed 18 starts, of which 18 kept this phase, and r²SCAN+rVV10 refined 1.", "r²SCAN+rVV10": {"a_b_c_A": [5.358, 5.146, 4.947], "angles_deg": [89.9, 89.8, 90.0], "volume_per_cation_site_A3": 34.1, "by_element": {"Ca": {"coordination": 6.0, "bond_A": 2.327, "bader_charge_e": 1.59}, "Hf": {"coordination": 6.7, "bond_A": 2.139, "bader_charge_e": 2.73}, "Zr": {"coordination": 6.7, "bond_A": 2.158, "bader_charge_e": 2.69}, "O": {"coordination": 3.4, "bond_A": 2.149, "bader_charge_e": -1.36}}, "mean_stress_in_the_plane_GPa": 6.4}, "r²SCAN": {"a_b_c_A": [5.374, 5.157, 4.963], "angles_deg": [90.0, 89.7, 90.0]}, "PBEsol": {"a_b_c_A": [5.35, 5.14, 4.94], "angles_deg": [90.0, 89.7, 90.0]}, "LDA": {"a_b_c_A": [5.303, 5.101, 4.898], "angles_deg": [90.0, 89.8, 90.0]}, "gap_eV": {"r²SCAN+rVV10": 4.4, "r²SCAN": 4.41, "PBEsol": 3.87, "LDA": 3.82, "HSE06": 5.54}, "last_filled_and_first_empty_levels'_shifts_from_the_polar_phase_eV": {"HSE06": [-0.11, 0.37]}, "lowest_sites_found": [{"what": "anion vacancy", "bonded_sites": ["Ca", "Hf", "Hf"], "nearest_dopant_A": 2.0}]}, "tetragonal (P4₂/nmc)": {"search": "PET-MAD relaxed 1 start, of which 0 kept this phase, and r²SCAN+rVV10 refined 1.", "not_found": "In r²SCAN+rVV10 it relaxed to a structure nearer to the monoclinic phase. It ended 0.09 Å rms from the pure monoclinic phase, with 0 atoms over 0.7 Å from its sites, and 10% of the way to the tetragonal phase. That end lies at -60.0 meV per formula unit from the polar phase."}, "best-oriented polar": {"search": "PET-MAD relaxed 18 starts, of which 18 kept this phase, and r²SCAN+rVV10 refined 2.", "r²SCAN+rVV10": {"a_b_c_A": [5.358, 5.146, 4.989], "angles_deg": [89.8, 89.9, 90.0], "volume_per_cation_site_A3": 34.39, "by_element": {"Ca": {"coordination": 5.9, "bond_A": 2.314, "bader_charge_e": 1.58}, "Hf": {"coordination": 6.6, "bond_A": 2.135, "bader_charge_e": 2.73}, "Zr": {"coordination": 6.5, "bond_A": 2.15, "bader_charge_e": 2.69}, "O": {"coordination": 3.3, "bond_A": 2.145, "bader_charge_e": -1.36}}, "mean_stress_in_the_plane_GPa": 5.8}, "r²SCAN": {"a_b_c_A": [5.374, 5.157, 5.003], "angles_deg": [89.8, 89.9, 90.0]}, "PBEsol": {"a_b_c_A": [5.35, 5.14, 4.98], "angles_deg": [89.8, 89.9, 90.0]}, "LDA": {"a_b_c_A": [5.303, 5.101, 4.937], "angles_deg": [89.8, 89.9, 90.0]}, "gap_eV": {"r²SCAN+rVV10": 3.99, "r²SCAN": 4.07, "PBEsol": 3.6, "LDA": 3.56, "HSE06": 5.14}, "last_filled_and_first_empty_levels'_shifts_from_the_polar_phase_eV": {"HSE06": [-0.02, 0.06]}}, "non-polar orthorhombic (Pbcn)": {"not_found": "It wasn't found without stress, so it wasn't tried as a film."}}, "r²SCAN+rVV10_structure_of_the_polar_phase": {"cell_A": [[10.716, 0.0, 0.0], [0.0, 10.292, 0.0], [-0.009, 0.024, 10.049]], "fractional_positions": {"Ca": "0.0125 0.0100 0.0048", "Hf": "0.0165 0.0087 0.4996; 0.9856 0.2421 0.7515; 0.0185 0.5027 0.4965; 0.9857 0.7422 0.2529; 0.2661 0.2409 0.5000; 0.2695 0.7450 0.5003; 0.4823 0.2433 0.2501; 0.4848 0.2423 0.7494; 0.5114 0.5043 0.0020; 0.5162 0.5069 0.5023; 0.4837 0.7422 0.2511; 0.7369 0.0112 0.7470; 0.7652 0.2436 0.0000; 0.7677 0.2424 0.5003; 0.7478 0.7380 0.0105", "Zr": "0.9859 0.2416 0.2481; 0.0150 0.5107 0.0032; 0.9913 0.7330 0.7310; 0.2323 0.0070 0.2504; 0.2334 0.0088 0.7512; 0.2625 0.2407 0.9977; 0.2365 0.5084 0.2491; 0.2360 0.5050 0.7515; 0.2661 0.7455 0.9999; 0.5154 0.0102 0.9994; 0.5169 0.0102 0.4980; 0.4859 0.7438 0.7494; 0.7381 0.0127 0.2445; 0.7347 0.5044 0.2544; 0.7356 0.5069 0.7533; 0.7639 0.7453 0.5007", "O": "0.1401 0.1475 0.1302; 0.1124 0.1422 0.3769; 0.1376 0.1401 0.6219; 0.1218 0.1568 0.8693; 0.0669 0.4114 0.1782; 0.1823 0.4060 0.4274; 0.0683 0.4075 0.6751; 0.1838 0.4141 0.9312; 0.1377 0.6441 0.1245; 0.1124 0.6407 0.3749; 0.1397 0.6413 0.6217; 0.1061 0.6441 0.8727; 0.0763 0.9014 0.1945; 0.1853 0.9105 0.4370; 0.0643 0.9090 0.6808; 0.1828 0.9006 0.9196; 0.3891 0.1090 0.1238; 0.3633 0.1116 0.3744; 0.3898 0.1113 0.6234; 0.3654 0.1077 0.8737; 0.3194 0.3442 0.1774; 0.4321 0.3444 0.4279; 0.3182 0.3419 0.6770; 0.4322 0.3433 0.9239; 0.3889 0.6082 0.1257; 0.3625 0.6111 0.3751; 0.3898 0.6091 0.6240; 0.3603 0.6105 0.8749; 0.3242 0.8440 0.1764; 0.4337 0.8444 0.4255; 0.3202 0.8429 0.6757; 0.4376 0.8438 0.9263; 0.6347 0.1443 0.1225; 0.6143 0.1435 0.3722; 0.6389 0.1442 0.6230; 0.6121 0.1416 0.8727; 0.5665 0.4063 0.1774; 0.6812 0.4070 0.4301; 0.5686 0.4091 0.6799; 0.6826 0.4125 0.9306; 0.6325 0.6394 0.1316; 0.6096 0.6424 0.3795; 0.6406 0.6413 0.6295; 0.6072 0.6404 0.8808; 0.5766 0.9015 0.1711; 0.6847 0.9083 0.4228; 0.5720 0.9086 0.6750; 0.6972 0.9077 0.9232; 0.8773 0.1209 0.1284; 0.8647 0.1074 0.3768; 0.8895 0.1105 0.6234; 0.8570 0.1197 0.8684; 0.8185 0.3492 0.1737; 0.9299 0.3442 0.4249; 0.8170 0.3444 0.6748; 0.9284 0.3539 0.9206; 0.8835 0.6126 0.1228; 0.8608 0.6115 0.3744; 0.8899 0.6027 0.6216; 0.8606 0.6457 0.8733; 0.8306 0.8514 0.1588; 0.9337 0.8412 0.4292; 0.8238 0.8456 0.6786"}}, "run_times": ["one phase's search with PET-MAD, and its r²SCAN+rVV10 relaxations in our DFT code, 5 runs (95 atoms): 426 to 1,090 s each on 4 vCPUs (AMD EPYC).", "one phase's search with PET-MAD, and its r²SCAN+rVV10 relaxations in our DFT code, 5 runs (95 atoms): 590 to 1,316 s each on 8 vCPUs (AMD EPYC).", "tighter r²SCAN+rVV10 relaxations of the phases in our DFT code, 5 runs (95 atoms): 71 to 123 s each on 8 vCPUs (AMD EPYC, Intel Xeon).", "one phase's r²SCAN+rVV10 relaxations in our DFT code as a clamped film, with starts and steps from PET-MAD, 5 runs (95 atoms): 131 to 316 s each on 8 vCPUs (AMD EPYC).", "r²SCAN+rVV10 single points in our DFT code, with a search for lower electronic states and Bader charges (95 atoms): 2,649 s on 8 vCPUs (Intel Xeon).", "the phases, bands and saddle relaxed again in r²SCAN, in our DFT code, with steps from PET-MAD (95 atoms): 5,698 s on 8 vCPUs (Intel Xeon).", "tighter r²SCAN relaxations of the phases in our DFT code (95 atoms): 153 s on 8 vCPUs (AMD EPYC).", "r²SCAN single points in our DFT code, with a search for lower electronic states (95 atoms): 1,250 s on 8 vCPUs (Intel Xeon).", "the phases, bands and saddle relaxed again in PBEsol, in our DFT code, with steps from PET-MAD (95 atoms): 3,197 s on 8 vCPUs (Intel Xeon).", "tighter PBEsol relaxations of the phases in our DFT code (95 atoms): 198 s on 8 vCPUs (Intel Xeon).", "PBEsol single points in our DFT code, with a search for lower electronic states (95 atoms): 154 s on 8 vCPUs (AMD EPYC).", "the phases, bands and saddle relaxed again in LDA, in our DFT code, with steps from PET-MAD (95 atoms): 3,330 s on 8 vCPUs (Intel Xeon).", "tighter LDA relaxations of the phases in our DFT code (95 atoms): 493 s on 8 vCPUs (Intel Xeon).", "LDA single points in our DFT code, with a search for lower electronic states (95 atoms): 249 s on 8 vCPUs (Intel Xeon).", "HSE06 single points in our DFT code, with a search for lower electronic states (95 atoms): 3,320 s on 16 vCPUs (Intel Xeon).", "HSE06 single points in our DFT code, with a search for lower electronic states, 2 runs (95 atoms): 16 to 57 s each on one H100."]}